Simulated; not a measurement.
{"series": "Fluorite oxides with 1 Ba on cation sites and 1 anion vacancy, in a cell of 32 formula units, as a (111) film at +2% strain", "what_changes": "the host", "about": "These values are gathered from the members' own records, and the series may have further members that aren't given here. A pair of members is compared in the methods that have both. The methods disagree on it if two put it in opposite orders, each by more than any stated margin, and it's otherwise too close to tell if one is within that margin. Signs are counted likewise. A percentage is null where the mean size is within the margin. Agreement between methods doesn't show that they're right.", "quantities": [{"quantity": "the monoclinic (P2₁/c) phase's energy over that of the polar phase in the film's named orientation, in meV per formula unit", "methods_and_checks": ["DFT, from structures that the learned potential PET-MAD proposed. Each semilocal functional has its own relaxations, and any other method is a single point on those of r²SCAN+rVV10. A film is a bulk cell, strained from its own composition's stress-free polar phase. This phase takes its lowest orientation on that plane in r²SCAN+rVV10, while the polar one that it's set against isn't turned. The other methods mostly keep that orientation, which needn't be their lowest. The nearest checks against measurements follow, for r²SCAN+rVV10. The tetragonal phase's energy over the monoclinic's at 0 K, against the heats of that change in hot HfO2 and ZrO2: 28% too high on 2 values (mark 30%); the change is 98% off. This missed our marks. Whether the dopants with which one lab found a high remanent polarisation (Y, La, Sr, Ba, Nd, Sm and Er) favour polar over monoclinic HfO2, at 6.25%, more than those with a low one (Al, Ga, In, Mg, Co and Ni): 42 of 42 pairs go the right way. This met our marks. The order within either group wasn't tested. Which way HfO2's phases move with more Y, Sr, Ba, Mg or Ce, against experiment: 5 of 6 go the right way. This met our marks. The wrong one is Mg's."], "members": [{"member": "Hf0.5Zr0.5O2", "r²SCAN+rVV10": -8.6, "r²SCAN": -11.7, "PBEsol": -14.5, "LDA": -10.2, "HSE06": -4.6}, {"member": "HfO2", "r²SCAN+rVV10": -10.0, "r²SCAN": -13.6, "PBEsol": -15.9, "LDA": -12.0, "HSE06": 1.2}, {"member": "ZrO2", "r²SCAN+rVV10": -8.9, "r²SCAN": -11.6, "PBEsol": -15.0, "LDA": -10.2, "HSE06": -10.9}], "agreement": {"margin": 2.0, "all methods": {"on_each_member's_sign": {"agree": 2, "disagree": 0, "too_close_to_tell": 1}, "on_each_pair's_order": {"agree": 0, "disagree": 0, "too_close_to_tell": 3}}, "r²SCAN against r²SCAN+rVV10": {"on_each_member's_sign": {"agree": 3, "disagree": 0}, "on_each_pair's_order": {"agree": 0, "disagree": 0, "too_close_to_tell": 3}, "mean_difference": -3.13, "mean_absolute_difference_as_percent_of_the_mean_size": 34.2, "mean_absolute_difference_in_changes_between_members_as_percent_of_their_mean_size": null}, "PBEsol against r²SCAN+rVV10": {"on_each_member's_sign": {"agree": 3, "disagree": 0}, "on_each_pair's_order": {"agree": 0, "disagree": 0, "too_close_to_tell": 3}, "mean_difference": -5.97, "mean_absolute_difference_as_percent_of_the_mean_size": 65.1, "mean_absolute_difference_in_changes_between_members_as_percent_of_their_mean_size": null}, "LDA against r²SCAN+rVV10": {"on_each_member's_sign": {"agree": 3, "disagree": 0}, "on_each_pair's_order": {"agree": 0, "disagree": 0, "too_close_to_tell": 3}, "mean_difference": -1.63, "mean_absolute_difference_as_percent_of_the_mean_size": 17.8, "mean_absolute_difference_in_changes_between_members_as_percent_of_their_mean_size": null}, "HSE06 against r²SCAN+rVV10": {"on_each_member's_sign": {"agree": 2, "disagree": 0, "too_close_to_tell": 1}, "on_each_pair's_order": {"agree": 0, "disagree": 0, "too_close_to_tell": 3}, "mean_difference": 4.4, "mean_absolute_difference_as_percent_of_the_mean_size": 62.5, "mean_absolute_difference_in_changes_between_members_as_percent_of_their_mean_size": null}}}, {"quantity": "the tetragonal (P4₂/nmc) phase's energy over that of the polar phase in the film's named orientation, in meV per formula unit", "methods_and_checks": ["DFT, from structures that the learned potential PET-MAD proposed. Each semilocal functional has its own relaxations, and any other method is a single point on those of r²SCAN+rVV10. A film is a bulk cell, strained from its own composition's stress-free polar phase. This phase takes its lowest orientation on that plane in r²SCAN+rVV10, while the polar one that it's set against isn't turned. The other methods mostly keep that orientation, which needn't be their lowest. The nearest checks against measurements follow, for r²SCAN+rVV10. The tetragonal phase's energy over the monoclinic's at 0 K, against the heats of that change in hot HfO2 and ZrO2: 28% too high on 2 values (mark 30%); the change is 98% off. This missed our marks. Whether the dopants with which one lab found a high remanent polarisation (Y, La, Sr, Ba, Nd, Sm and Er) favour polar over monoclinic HfO2, at 6.25%, more than those with a low one (Al, Ga, In, Mg, Co and Ni): 42 of 42 pairs go the right way. This met our marks. The order within either group wasn't tested. Which way HfO2's phases move with more Y, Sr, Ba, Mg or Ce, against experiment: 5 of 6 go the right way. This met our marks. The wrong one is Mg's."], "members": [{"member": "Hf0.5Zr0.5O2", "note": "Its own record lists a doubt. The cell that is listed as tetragonal is so only on average. It has distorted with the cell's own period, and only 15% of the Hf and Zr that could have eight bonds keep them. An undistorted tetragonal phase would lie higher.", "r²SCAN": 36.8, "PBEsol": 31.8, "LDA": 23.6, "HSE06": 35.2}, {"member": "HfO2", "note": "Its own record lists a doubt. The cell that is listed as tetragonal is so only on average. It has distorted with the cell's own period, and only 44% of the Hf and Zr that could have eight bonds keep them. An undistorted tetragonal phase would lie higher. In r²SCAN, the tetragonal phase distorted past our own limits for counting it as that phase. In PBEsol, the tetragonal phase distorted past our own limits for counting it as that phase. In LDA, the tetragonal phase distorted past our own limits for counting it as that phase.", "r²SCAN+rVV10": 42.5, "HSE06": 43.3}, {"member": "ZrO2", "note": "Its own record lists a doubt. The cell that is listed as tetragonal is so only on average. It has distorted with the cell's own period, and only 41% of the Hf and Zr that could have eight bonds keep them. An undistorted tetragonal phase would lie higher.", "r²SCAN+rVV10": 10.6, "r²SCAN": 12.2, "PBEsol": 6.5, "LDA": -2.2, "HSE06": 10.7}]}, {"quantity": "the best-oriented polar phase's energy over that of the polar phase in the film's named orientation, in meV per formula unit", "methods_and_checks": ["DFT, from structures that the learned potential PET-MAD proposed. Each semilocal functional has its own relaxations, and any other method is a single point on those of r²SCAN+rVV10. A film is a bulk cell, strained from its own composition's stress-free polar phase. This phase takes its lowest orientation on that plane in r²SCAN+rVV10, while the polar one that it's set against isn't turned. The other methods mostly keep that orientation, which needn't be their lowest. The nearest checks against measurements follow, for r²SCAN+rVV10. The tetragonal phase's energy over the monoclinic's at 0 K, against the heats of that change in hot HfO2 and ZrO2: 28% too high on 2 values (mark 30%); the change is 98% off. This missed our marks. Whether the dopants with which one lab found a high remanent polarisation (Y, La, Sr, Ba, Nd, Sm and Er) favour polar over monoclinic HfO2, at 6.25%, more than those with a low one (Al, Ga, In, Mg, Co and Ni): 42 of 42 pairs go the right way. This met our marks. The order within either group wasn't tested. Which way HfO2's phases move with more Y, Sr, Ba, Mg or Ce, against experiment: 5 of 6 go the right way. This met our marks. The wrong one is Mg's."], "members": [{"member": "Hf0.5Zr0.5O2", "r²SCAN+rVV10": 0.0, "r²SCAN": 0.0, "PBEsol": 0.0, "LDA": 0.0, "HSE06": 0.0}, {"member": "HfO2", "r²SCAN+rVV10": 0.0, "r²SCAN": 0.0, "PBEsol": 0.0, "LDA": 0.0, "HSE06": 0.0}, {"member": "ZrO2", "r²SCAN+rVV10": 0.0, "r²SCAN": 0.0, "PBEsol": 0.0, "LDA": 0.0, "HSE06": 0.0}], "agreement": {"margin": 2.0, "all methods": {"on_each_member's_sign": {"agree": 0, "disagree": 0, "too_close_to_tell": 3}, "on_each_pair's_order": {"agree": 0, "disagree": 0, "too_close_to_tell": 3}}, "r²SCAN against r²SCAN+rVV10": {"on_each_member's_sign": {"agree": 0, "disagree": 0, "too_close_to_tell": 3}, "on_each_pair's_order": {"agree": 0, "disagree": 0, "too_close_to_tell": 3}, "mean_difference": 0.0, "mean_absolute_difference_as_percent_of_the_mean_size": null, "mean_absolute_difference_in_changes_between_members_as_percent_of_their_mean_size": null}, "PBEsol against r²SCAN+rVV10": {"on_each_member's_sign": {"agree": 0, "disagree": 0, "too_close_to_tell": 3}, "on_each_pair's_order": {"agree": 0, "disagree": 0, "too_close_to_tell": 3}, "mean_difference": 0.0, "mean_absolute_difference_as_percent_of_the_mean_size": null, "mean_absolute_difference_in_changes_between_members_as_percent_of_their_mean_size": null}, "LDA against r²SCAN+rVV10": {"on_each_member's_sign": {"agree": 0, "disagree": 0, "too_close_to_tell": 3}, "on_each_pair's_order": {"agree": 0, "disagree": 0, "too_close_to_tell": 3}, "mean_difference": 0.0, "mean_absolute_difference_as_percent_of_the_mean_size": null, "mean_absolute_difference_in_changes_between_members_as_percent_of_their_mean_size": null}, "HSE06 against r²SCAN+rVV10": {"on_each_member's_sign": {"agree": 0, "disagree": 0, "too_close_to_tell": 3}, "on_each_pair's_order": {"agree": 0, "disagree": 0, "too_close_to_tell": 3}, "mean_difference": 0.0, "mean_absolute_difference_as_percent_of_the_mean_size": null, "mean_absolute_difference_in_changes_between_members_as_percent_of_their_mean_size": null}}}, {"quantity": "the polar phase's gap, in eV", "methods_and_checks": ["DFT, from structures that the learned potential PET-MAD proposed. Each semilocal functional has its own relaxations, and any other method is a single point on those of r²SCAN+rVV10. A film is a bulk cell, strained from its own composition's stress-free polar phase. The gap counts a defect's level. The nearest checks against measurements follow. The HSE06 gap, against a film of Hf0.5Zr0.5O2: 6% too high on 1 value (mark 10%). This met our marks."], "members": [{"member": "Hf0.5Zr0.5O2", "r²SCAN+rVV10": 4.28, "r²SCAN": 4.29, "PBEsol": 3.76, "LDA": 3.77, "HSE06": 5.37}, {"member": "HfO2", "r²SCAN+rVV10": 4.52, "r²SCAN": 4.54, "PBEsol": 3.96, "LDA": 3.95, "HSE06": 5.61}, {"member": "ZrO2", "r²SCAN+rVV10": 4.2, "r²SCAN": 4.21, "PBEsol": 3.69, "LDA": 3.69, "HSE06": 5.29}], "agreement": {"margin": 0.03, "all methods": {"on_each_member's_sign": {"agree": 3, "disagree": 0}, "on_each_pair's_order": {"agree": 3, "disagree": 0}}, "r²SCAN against r²SCAN+rVV10": {"on_each_member's_sign": {"agree": 3, "disagree": 0}, "on_each_pair's_order": {"agree": 3, "disagree": 0}, "mean_difference": 0.0133, "mean_absolute_difference_as_percent_of_the_mean_size": 0.3, "mean_absolute_difference_in_changes_between_members_as_percent_of_their_mean_size": 3.1}, "PBEsol against r²SCAN+rVV10": {"on_each_member's_sign": {"agree": 3, "disagree": 0}, "on_each_pair's_order": {"agree": 3, "disagree": 0}, "mean_difference": -0.53, "mean_absolute_difference_as_percent_of_the_mean_size": 12.2, "mean_absolute_difference_in_changes_between_members_as_percent_of_their_mean_size": 15.6}, "LDA against r²SCAN+rVV10": {"on_each_member's_sign": {"agree": 3, "disagree": 0}, "on_each_pair's_order": {"agree": 3, "disagree": 0}, "mean_difference": -0.53, "mean_absolute_difference_as_percent_of_the_mean_size": 12.2, "mean_absolute_difference_in_changes_between_members_as_percent_of_their_mean_size": 18.7}, "HSE06 against r²SCAN+rVV10": {"on_each_member's_sign": {"agree": 3, "disagree": 0}, "on_each_pair's_order": {"agree": 3, "disagree": 0}, "mean_difference": 1.09, "mean_absolute_difference_as_percent_of_the_mean_size": 25.2, "mean_absolute_difference_in_changes_between_members_as_percent_of_their_mean_size": 0.0}}}, {"quantity": "the barrier to uniform reversal across the cation planes, in meV per formula unit", "methods_and_checks": ["DFT, from structures that the learned potential PET-MAD proposed. Each semilocal functional has its own relaxations, and any other method is a single point on those of r²SCAN+rVV10. A film is a bulk cell, strained from its own composition's stress-free polar phase. A barrier is its top over the starting state, so it leaves out the larger climb from any lower structure on the way. Barriers have no measured values. The nearest checks against measurements follow, for r²SCAN+rVV10. The steepest slope of a uniform reversal's energy against its polarisation, on the route where it's least, against the coercive fields along c of (111) HfO2 films with Ce, Y or Zr: 7.7 times as large on 5 values (mark 50%). This missed our marks. Films switch by nuclei and moving walls."], "members": [{"member": "Hf0.5Zr0.5O2", "r²SCAN+rVV10": 154.0, "r²SCAN": 164.6, "PBEsol": 154.4, "LDA": 155.5, "HSE06": 181.3}, {"member": "HfO2", "r²SCAN+rVV10": 169.1, "r²SCAN": 179.5, "PBEsol": 166.8, "LDA": 167.7, "HSE06": 194.7}, {"member": "ZrO2", "r²SCAN+rVV10": 139.0, "r²SCAN": 149.3, "PBEsol": 140.4, "LDA": 142.0, "HSE06": 167.4}], "agreement": {"margin": 2.0, "all methods": {"on_each_member's_sign": {"agree": 3, "disagree": 0}, "on_each_pair's_order": {"agree": 3, "disagree": 0}}, "r²SCAN against r²SCAN+rVV10": {"on_each_member's_sign": {"agree": 3, "disagree": 0}, "on_each_pair's_order": {"agree": 3, "disagree": 0}, "mean_difference": 10.4, "mean_absolute_difference_as_percent_of_the_mean_size": 6.8, "mean_absolute_difference_in_changes_between_members_as_percent_of_their_mean_size": 1.0}, "PBEsol against r²SCAN+rVV10": {"on_each_member's_sign": {"agree": 3, "disagree": 0}, "on_each_pair's_order": {"agree": 3, "disagree": 0}, "mean_difference": -0.167, "mean_absolute_difference_as_percent_of_the_mean_size": 0.9, "mean_absolute_difference_in_changes_between_members_as_percent_of_their_mean_size": 12.3}, "LDA against r²SCAN+rVV10": {"on_each_member's_sign": {"agree": 3, "disagree": 0}, "on_each_pair's_order": {"agree": 3, "disagree": 0}, "mean_difference": 1.03, "mean_absolute_difference_as_percent_of_the_mean_size": 1.3, "mean_absolute_difference_in_changes_between_members_as_percent_of_their_mean_size": 14.6}, "HSE06 against r²SCAN+rVV10": {"on_each_member's_sign": {"agree": 3, "disagree": 0}, "on_each_pair's_order": {"agree": 3, "disagree": 0}, "mean_difference": 27.1, "mean_absolute_difference_as_percent_of_the_mean_size": 17.6, "mean_absolute_difference_in_changes_between_members_as_percent_of_their_mean_size": 9.3}}}, {"quantity": "the barrier on the lowest free path found, in meV per formula unit", "methods_and_checks": ["DFT, from structures that the learned potential PET-MAD proposed. Each semilocal functional has its own relaxations, and any other method is a single point on those of r²SCAN+rVV10. A film is a bulk cell, strained from its own composition's stress-free polar phase. A barrier is its top over the starting state, so it leaves out the larger climb from any lower structure on the way. On a free path the rows of atoms needn't reverse in step, so its barrier depends on the cell's size. The main method is r²SCAN+rVV10. The other methods have only the saddle that is highest in the main one. Barriers have no measured values. The nearest checks against measurements follow, for r²SCAN+rVV10. The steepest slope of a uniform reversal's energy against its polarisation, on the route where it's least, against the coercive fields along c of (111) HfO2 films with Ce, Y or Zr: 7.7 times as large on 5 values (mark 50%). This missed our marks. Films switch by nuclei and moving walls."], "members": [{"member": "Hf0.5Zr0.5O2", "note": "Not every route had a reversed state to search towards. Its own record lists a doubt. r²SCAN+rVV10 found no saddle near the free path's top, which was only relaxed across PET-MAD's path, and wasn't relaxed in other functionals. The free path's top lies at 1.70 eV a cell in PET-MAD and 0.81 in r²SCAN+rVV10, where an atom has moved 1.00 Å from the path. So the search is a poor guide here, and it wasn't tested that this saddle still joins the two states.", "HSE06": 23.1}, {"member": "HfO2", "r²SCAN+rVV10": 34.2, "r²SCAN": 32.5, "PBEsol": 27.6, "LDA": 30.9, "HSE06": 39.2}, {"member": "ZrO2", "note": "Not every route had a reversed state to search towards.", "r²SCAN+rVV10": 32.3, "r²SCAN": 33.2, "PBEsol": 28.5, "LDA": 30.2, "HSE06": 35.5}]}, {"quantity": "the polarisation that reverses across the cation planes, in μC/cm²", "methods_and_checks": ["DFT, from structures that the learned potential PET-MAD proposed. Each semilocal functional has its own relaxations, and any other method is a single point on those of r²SCAN+rVV10. A film is a bulk cell, strained from its own composition's stress-free polar phase. The nearest checks against measurements follow, for r²SCAN+rVV10. The polarisation by the tetragonal route, against spontaneous ones inferred from Y-doped HfO2 films: 12% off on 3 values (mark 20%). This met our marks. That polarisation, against √3 times the remanent one of (111) HfO2 films with Ce, Y or Zr: 2.1 times as large on 5 values (mark 20%); the changes are 46% off; 2 of 2 go the right way. This missed our marks. A remanent value counts only the part of a film that is polar and switches."], "members": [{"member": "Hf0.5Zr0.5O2", "r²SCAN+rVV10": 68.0, "r²SCAN": 70.0, "PBEsol": 67.9, "LDA": 67.1}, {"member": "HfO2", "r²SCAN+rVV10": 68.7, "r²SCAN": 70.9, "PBEsol": 68.7, "LDA": 67.7}, {"member": "ZrO2", "r²SCAN+rVV10": 67.8, "r²SCAN": 69.9, "PBEsol": 67.7, "LDA": 67.1}], "agreement": {"margin": 0.3, "all methods": {"on_each_member's_sign": {"agree": 3, "disagree": 0}, "on_each_pair's_order": {"agree": 2, "disagree": 0, "too_close_to_tell": 1}}, "r²SCAN against r²SCAN+rVV10": {"on_each_member's_sign": {"agree": 3, "disagree": 0}, "on_each_pair's_order": {"agree": 2, "disagree": 0, "too_close_to_tell": 1}, "mean_difference": 2.1, "mean_absolute_difference_as_percent_of_the_mean_size": 3.1, "mean_absolute_difference_in_changes_between_members_as_percent_of_their_mean_size": 22.2}, "PBEsol against r²SCAN+rVV10": {"on_each_member's_sign": {"agree": 3, "disagree": 0}, "on_each_pair's_order": {"agree": 2, "disagree": 0, "too_close_to_tell": 1}, "mean_difference": -0.0667, "mean_absolute_difference_as_percent_of_the_mean_size": 0.1, "mean_absolute_difference_in_changes_between_members_as_percent_of_their_mean_size": 11.1}, "LDA against r²SCAN+rVV10": {"on_each_member's_sign": {"agree": 3, "disagree": 0}, "on_each_pair's_order": {"agree": 2, "disagree": 0, "too_close_to_tell": 1}, "mean_difference": -0.867, "mean_absolute_difference_as_percent_of_the_mean_size": 1.3, "mean_absolute_difference_in_changes_between_members_as_percent_of_their_mean_size": 33.3}}}]}